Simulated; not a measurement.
{"conductor": "Ni3Si (L12)", "grain_boundary": "asymmetric 27.8° boundary (2 -8 7)/(-10 4 1) (Σ13)", "series": ["Asymmetric high-angle grain boundaries in Ni3Si (L12)", "The asymmetric 27.8° boundary (2 -8 7)/(-10 4 1) (Σ13) in cubic conductors"], "method_of_the_energies": "Plane-wave PAW DFT in our DFT code, at 0 K, without vibrations or spin–orbit coupling. The periodic cell has 372 atoms, and two boundaries about 15 Å apart, which an inversion makes alike. r²SCAN relaxed its atoms (to 0.015 eV/Å, on a coarser mesh, and without the program's test for saddles) and its third vector. The energies are single points on a mesh of 16 k-points in the whole zone, in a single layer along the normal, with a Gaussian smearing of 0.15 eV extrapolated to none, and with the search for lower electronic states on. Those in PBEsol and RPBE are on r²SCAN's structures, scaled evenly to each method's own bulk volume. The plane waves fade out smoothly around 480 eV in r²SCAN, 450 eV in PBEsol and 450 eV in RPBE. The boundary's energy is the excess over the perfect crystal, on the same k-points in the plane, so that much of their error cancels.", "method_of_the_resistance": "Landauer transmission at zero bias between two semi-infinite perfect crystals, from plane-wave PAW DFT in our DFT code, in r²SCAN, PBEsol and LAK (the meta-GGA of Lebeda, Aschebrock and Kümmel), all on one structure. The junction's potential comes from a slab of 564 atoms, with about 15 Å or more of each crystal, k-points that span 38 Å or more, a Gaussian smearing of 0.1 eV and no search for lower electronic states. Each crystal's potential comes from a bulk run of its own. The plane waves fade out smoothly around 480 eV in r²SCAN, 360 eV in PBEsol and 570 eV in LAK. The conductance per area, G, is averaged over the electrons' energies at 300 K, with the atoms at rest, and is summed over 42 inequivalent k-points in r²SCAN, on a fixed mesh of 10×8. With G₁ and G₂ the perfect crystals' ballistic conductances, the specific resistance is 1/G − (1/G₁ + 1/G₂)/2, a formula that takes the arriving electrons' directions to be randomised. 1 fΩ m² is 10⁻¹⁵ Ω m². The junction is one boundary of the periodic cell, cut midway to the next on each side, and not relaxed again. The program's second, refined self-consistent run was left out.", "structure_found_by": "Learned potentials only proposed the structures. 4 independent searches, and one more from their best, made 6,455 trials on the learned PET-MAD-XS, many with annealing, that varied the grains' slide and the boundary's number of atoms, and exchanged unlike atoms, at the crystal's own composition. The learned PET-MAD ranked the best, and another learned potential annealed the lowest again. r²SCAN relaxed 19 candidates, and this is the lowest that ended soundly, as the relaxation's mesh ranked them. No larger repeat was tried, and the search kept the boundary to a layer about 10 Å thick.", "tests": "These tests began from our usual meshes, which have a single layer of k-points along the normal. We tested one randomly drawn high-angle boundary in each of nine conductors, in r²SCAN. Grains about 1.7 times as thick changed the energy by at most 3%. Outside MoSi2, they changed the resistance by 4% in Cu and by under 2% in the rest. In six, 18 Å of each crystal in place of 11, and a finer sum over k-points, each changed the resistance by under 1%. MoSi2's changed by 7% with a longer slab and by 2% with a finer sum. Searches twice as long, from other seeds, changed the energy by at most 1.9% for eight boundaries in elemental metals and eight in compounds, but two of their resistances by 5 and 9%. For one boundary each in CoAl, RhAl, IrAl, NiSi and NiSi2, 22 Å of each crystal in place of 15 changed the resistance by at most 0.4%, though a crystal's potential had strayed by up to 0.5 eV. On 15 ordered grain boundaries in 11 conductors, 25 Å of each crystal in the slab changed the resistance by at most 0.5%. As a second code, SIESTA with TBtrans repeated 21 of our smaller general boundaries and faults in PBEsol, on the same structures and by the same formula. Of those, 9 had guests, and all were drawn at random. Our DFT code's whole resistance differed from SIESTA's by a median 0.9%, and by at most 19%.", "lab_check": "We found no usable measurement of the resistance of a boundary or fault in such a compound. On elemental metals' clean boundaries this method missed its lab check, as in earlier studies, since real polycrystals resisted up to several times as much. These energies haven't been compared with measurements.", "geometry": {"chosen": "At random, from the boundaries with unlike planes on the two sides that fit a small periodic cell, are turned by over 15° and lie over 10° from a symmetric one, leaving out those near Σ3 to Σ11. It stands for a general boundary, but isn't a draw from a real film's.", "lower grain": {"plane": "(2 -8 7)", "along_x": "[-1 -2 -2]"}, "upper grain": {"plane": "(-10 4 1)", "along_x": "[-1 -2 -2]"}, "disorientation_deg": 27.8, "that_smallest_equivalent_rotation's_axis_from_the_boundary's_normal_deg": 46, "sigma": 13, "largest_strain_of_either_grain_in_the_plane_percent": 0.0, "r²SCAN_lattice_constants_A": [3.464, 3.464, 3.464]}, "doubts": ["Some of these results are doubtful; see the notes after them."], "energy_J_m2": {"r²SCAN": 1.38, "PBEsol": 1.4, "RPBE": 1.11}, "resistance": {"r²SCAN": {"specific_resistance_fOhm_m2": 7.63, "conductance_per_fOhm_m2": 0.09225, "perfect_crystal's_ballistic_conductance_per_fOhm_m2": {"lower grain": 0.318, "upper grain": 0.306}, "percent_of_channels_reflected": {"lower grain": 71.0, "upper grain": 69.8}, "percent_that_must_reflect_for_want_of_a_channel_at_the_same_wavevector_of_this_cell": {"lower grain": 10.0, "upper grain": 7.0}, "change_in_the_resistance_on_every_other_k_point_percent": 2.5}, "PBEsol": {"specific_resistance_fOhm_m2": 8.62, "conductance_per_fOhm_m2": 0.08243, "perfect_crystal's_ballistic_conductance_per_fOhm_m2": {"lower grain": 0.29, "upper grain": 0.279}, "percent_of_channels_reflected": {"lower grain": 71.6, "upper grain": 70.5}, "percent_that_must_reflect_for_want_of_a_channel_at_the_same_wavevector_of_this_cell": {"lower grain": 10.0, "upper grain": 6.0}, "change_in_the_resistance_on_every_other_k_point_percent": 2.2}, "LAK": {"specific_resistance_fOhm_m2": 6.48, "conductance_per_fOhm_m2": 0.1064, "perfect_crystal's_ballistic_conductance_per_fOhm_m2": {"lower grain": 0.349, "upper grain": 0.337}, "percent_of_channels_reflected": {"lower grain": 69.5, "upper grain": 68.4}, "percent_that_must_reflect_for_want_of_a_channel_at_the_same_wavevector_of_this_cell": {"lower grain": 9.0, "upper grain": 6.0}, "change_in_the_resistance_on_every_other_k_point_percent": 1.1}}, "its_range_across_methods_as_percent_of_their_mean": 28.2, "resistivity_that_one_such_boundary_across_a_line_every_10_nm_would_add_uOhm_cm": {"r²SCAN": 76.3, "PBEsol": 86.2, "LAK": 64.8}, "resistance_over_that_of_a_wall_that_scatters_every_electron_at_random": {"r²SCAN": 2.4, "PBEsol": 2.5, "LAK": 2.2}, "copper_by_the_same_methods": {"of": "the same boundary", "specific_resistance_fOhm_m2": {"r²SCAN": 0.178, "PBEsol": 0.178, "LAK": 0.182}, "this_one's_over_that": {"r²SCAN": 43, "PBEsol": 48, "LAK": 36}}, "another_form_of_this_boundary": {"about": "In r²SCAN, the highest form on which one of the searches ended, as the relaxation's mesh ranked them.", "energy_J_m2": 1.38, "specific_resistance_fOhm_m2": 7.74}, "the_boundary": {"about": "In r²SCAN, against the perfect crystal with as many atoms. An atom is disturbed if its dozen or so nearest neighbours lie, as a root mean square, over 0.24 Å from their places on either side, where one of the wrong element counts as missing.", "repeat's_area_A2": 129.8, "excess_volume_A3_per_A2": 0.21, "disturbed_atoms_per_nm2": 50.8, "thickness_of_their_layer_A": 8.0, "change_in_pairs_within_2.96_A_per_nm2": {"Si–Si": 1.5, "Si–Ni": -14.6, "Ni–Ni": 3.9}, "shortest_distances_A": {"Si–Si": {"here": 2.59, "in_the_bulk": 3.46}, "Si–Ni": {"here": 2.18, "in_the_bulk": 2.45}, "Ni–Ni": {"here": 2.29, "in_the_bulk": 2.45}}, "roomiest_hole's_distance_to_its_atoms_A": {"here": 1.91, "in_the_bulk": 1.73}}, "structure": {"repeat_in_the_plane_A": [[10.3924, 0.0, 0.0], [3.4641, 12.4901, 0.0]], "lower_crystal": {"fills_the_heights_below_A": -0.08, "vectors_A": [[-10.3924, 0.0, 0.0], [-3.4641, -12.4901, 0.0], [4.6188, 1.6013, 0.3203]], "atoms_A": [["Si", 6.928, 6.245, 0.0], ["Ni", 4.619, 5.444, -0.16], ["Ni", 5.196, 7.686, -0.961], ["Ni", 5.196, 7.206, 1.441]]}, "atoms_between_A": [["Si", 6.928, 6.245, 0.0], ["Ni", 5.196, 0.0, 0.0], ["Ni", 9.217, 7.028, 0.151], ["Ni", 7.522, 0.798, 0.164], ["Si", 11.542, 7.841, 0.355], ["Ni", 9.813, 1.616, 0.38], ["Ni", 3.426, 8.617, 0.391], ["Ni", 1.729, 2.348, 0.457], ["Si", 5.778, 9.438, 0.615], ["Ni", 4.017, 3.215, 0.622], ["Ni", 8.084, 10.243, 0.791], ["Ni", 6.318, 3.983, 0.841], ["Si", 10.404, 11.057, 0.936], ["Ni", 8.62, 4.801, 0.946], ["Ni", 12.762, 11.865, 1.181], ["Ni", 2.831, 6.391, 1.189], ["Si", 1.156, 0.148, 1.248], ["Ni", 10.901, 5.624, 1.256], ["Ni", 3.467, 0.973, 1.444], ["Ni", 5.152, 7.238, 1.484], ["Ni", 7.482, 8.0, 1.581], ["Si", 5.775, 1.78, 1.591], ["Ni", 9.819, 8.758, 1.766], ["Ni", 8.048, 2.585, 1.801], ["Ni", 12.127, 9.592, 1.904], ["Si", 10.377, 3.373, 1.981], ["Ni", 4.073, 10.304, 2.01], ["Ni", 2.236, 4.131, 2.026], ["Si", 4.64, 4.969, 2.227], ["Ni", 6.351, 11.21, 2.239], ["Ni", 8.665, 12.041, 2.351], ["Ni", 6.898, 5.755, 2.387], ["Ni", 7.514, 0.326, 2.549], ["Si", 9.235, 6.57, 2.594], ["Ni", 11.585, 7.351, 2.823], ["Si", 3.451, 8.141, 2.827], ["Ni", 9.757, 1.206, 2.837], ["Ni", 1.702, 1.906, 2.863], ["Ni", 4.066, 2.785, 3.019], ["Ni", 5.839, 8.988, 3.113], ["Si", 8.086, 9.763, 3.127], ["Ni", 10.356, 10.582, 3.276], ["Ni", 6.399, 3.588, 3.343], ["Ni", 8.737, 4.372, 3.367], ["Ni", 2.963, 5.823, 3.537], ["Si", 12.686, 11.366, 3.542], ["Ni", 4.488, 12.116, 3.551], ["Ni", 11.053, 5.138, 3.765], ["Si", 3.497, 0.505, 3.781], ["Ni", 5.193, 6.749, 3.926], ["Ni", 5.828, 1.346, 3.97], ["Ni", 7.501, 7.405, 3.997], ["Ni", 9.783, 8.322, 4.187], ["Si", 8.097, 2.118, 4.215], ["Ni", 12.077, 9.212, 4.291], ["Si", 2.342, 3.594, 4.397], ["Ni", 3.993, 9.89, 4.436], ["Ni", 10.466, 2.903, 4.516], ["Ni", 8.604, 11.568, 4.683], ["Ni", 6.267, 10.906, 4.685], ["Ni", 4.627, 4.529, 4.75], ["Si", 6.861, 5.343, 4.886], ["Ni", 11.011, 12.316, 4.937], ["Ni", 9.188, 6.127, 5.059], ["Ni", 3.195, 7.577, 5.1], ["Ni", 1.803, 1.17, 5.173], ["Ni", 9.861, 0.588, 5.303], ["Ni", 7.85, 9.257, 5.367], ["Si", 11.312, 6.894, 5.37], ["Ni", 4.01, 2.185, 5.387], ["Si", 5.725, 8.515, 5.434], ["Si", 10.458, 10.135, 5.559], ["Ni", 8.49, 3.911, 5.733], ["Ni", 6.197, 3.099, 5.867], ["Ni", 2.667, 5.344, 5.894], ["Si", 4.622, 11.487, 6.074], ["Ni", 12.716, 10.885, 6.081], ["Si", 5.795, 0.706, 6.196], ["Ni", 10.773, 4.706, 6.435], ["Ni", 4.935, 6.566, 6.439], ["Ni", 7.94, 1.653, 6.528], ["Ni", 3.545, -0.007, 6.557], ["Ni", 12.017, 8.633, 6.659], ["Ni", 2.104, 2.954, 6.681], ["Ni", 3.95, 9.148, 6.712], ["Si", 10.238, 2.357, 6.719], ["Ni", 9.497, 8.211, 6.721], ["Ni", 8.773, 10.735, 6.87], ["Si", 4.564, 4.226, 7.113], ["Ni", 6.379, 10.111, 7.158], ["Ni", 6.749, 5.218, 7.187], ["Ni", 7.06, 7.707, 7.332], ["Ni", 10.853, 11.921, 7.378], ["Ni", 8.934, 5.903, 7.416], ["Ni", 1.192, 0.754, 7.515], ["Si", 3.001, 7.016, 7.616], ["Ni", 4.779, 1.973, 7.735], ["Ni", 8.891, 3.49, 8.042], ["Si", 10.669, 9.636, 8.09], ["Ni", 11.059, 6.897, 8.152], ["Ni", 2.509, 4.731, 8.169], ["Ni", 4.367, 10.89, 8.262], ["Ni", 9.162, 0.883, 8.373], ["Si", 8.451, 12.178, 8.473], ["Ni", 6.557, 3.411, 8.646], ["Ni", 4.744, 8.323, 8.698], ["Si", 2.704, 2.136, 8.709], ["Ni", 8.329, 9.525, 8.76], ["Ni", 4.657, 5.883, 8.851], ["Si", 10.647, 4.774, 8.857], ["Ni", 12.481, 10.963, 8.861], ["Ni", 6.242, 12.22, 8.994], ["Ni", 6.74, 1.056, 9.096], ["Si", 8.684, 7.329, 9.108], ["Ni", 12.596, 8.571, 9.145], ["Ni", 10.847, 2.429, 9.194], ["Ni", 4.32, 3.588, 9.501], ["Si", 6.18, 9.871, 9.525], ["Ni", 8.236, 5.1, 9.639], ["Ni", 10.153, 11.144, 9.669], ["Si", 3.838, 12.464, 9.819], ["Ni", 6.498, 7.205, 9.835], ["Ni", 2.254, 6.26, 9.902], ["Ni", 4.425, 1.215, 10.075], ["Si", 8.399, 2.487, 10.079], ["Ni", 10.274, 8.698, 10.115], ["Ni", 3.786, 9.943, 10.354], ["Ni", 2.06, 3.837, 10.361], ["Si", 6.125, 4.971, 10.486], ["Ni", 7.887, 11.247, 10.539], ["Ni", 10.263, 6.326, 10.568], ["Ni", 8.444, 0.096, 10.588], ["Si", 3.921, 7.595, 10.766], ["Ni", 2.076, 1.362, 10.789], ["Ni", 6.157, 2.647, 10.922], ["Ni", 10.094, 3.923, 10.977], ["Ni", 7.954, 8.842, 11.005], ["Si", 11.962, 10.192, 11.096], ["Ni", 5.554, 11.432, 11.214], ["Ni", 3.913, 5.209, 11.239], ["Si", 6.168, 0.248, 11.432], ["Ni", 10.167, 1.551, 11.515], ["Ni", 11.99, 7.851, 11.563], ["Ni", 8.006, 6.506, 11.569], ["Ni", 5.619, 8.993, 11.637], ["Si", 3.816, 2.829, 11.767], ["Ni", 7.878, 4.097, 11.893], ["Ni", 9.68, 10.314, 11.907], ["Ni", 3.282, 11.633, 12.055], ["Si", 1.563, 5.391, 12.068], ["Ni", 5.64, 6.638, 12.168], ["Ni", 3.799, 0.38, 12.253], ["Ni", 7.887, 1.692, 12.36], ["Si", 9.683, 7.926, 12.407], ["Ni", 1.474, 2.987, 12.542], ["Ni", 3.33, 9.218, 12.603], ["Ni", 5.587, 4.235, 12.725], ["Si", 7.332, 10.467, 12.729], ["Ni", 9.718, 5.463, 12.851], ["Ni", 11.37, 11.781, 12.859], ["Ni", 3.31, 6.814, 12.991], ["Si", 1.527, 0.569, 13.026], ["Ni", 5.571, 1.833, 13.155], ["Ni", 7.29, 8.121, 13.225], ["Si", 9.614, 3.129, 13.339], ["Ni", 11.398, 9.378, 13.365], ["Ni", 5.076, 10.642, 13.466], ["Ni", 3.271, 4.413, 13.495], ["Ni", 9.048, 11.924, 13.657], ["Si", 7.338, 5.68, 13.672], ["Ni", 11.394, 6.969, 13.805], ["Ni", 9.618, 0.752, 13.81], ["Ni", 3.259, 2.015, 13.971], ["Si", 5.039, 8.243, 13.977], ["Ni", 7.326, 3.261, 14.143], ["Ni", 9.073, 9.523, 14.15], ["Si", 13.105, 10.817, 14.301], ["Ni", 11.391, 4.573, 14.345], ["Ni", 5.017, 5.865, 14.448], ["Ni", 6.751, 12.103, 14.503], ["Ni", 9.072, 7.116, 14.594], ["Si", 7.315, 0.885, 14.619], ["Ni", 0.963, 2.17, 14.776], ["Ni", 2.719, 8.38, 14.808], ["Si", 5.005, 3.444, 14.947], ["Ni", 6.771, 9.709, 14.993], ["Ni", 9.063, 4.727, 15.105], ["Ni", 10.795, 10.972, 15.105]], "upper_crystal": {"fills_the_heights_above_A": 15.185, "vectors_A": [[-10.3924, 0.0, 0.0], [-3.4641, -12.4901, 0.0], [-2.3094, 2.5621, 0.3203]], "atoms_A": [["Si", 10.795, 3.766, 16.546], ["Ni", 8.486, 3.926, 17.347], ["Ni", 9.063, 2.325, 15.586], ["Ni", 9.063, 4.727, 15.105]]}}, "notes_on_the_results": {"doubts": ["Atoms in the middle between the two boundaries lie up to 0.2 Å from the crystal's sites, so the junction is strained where it meets the perfect crystals, and a longer cell may give other values."]}, "run_times": ["r²SCAN relaxation of the bulk, in our DFT code (4 atoms): 7 s on one H100.", "search for the boundary's low forms, on the learned potentials PET-MAD-XS and PET-MAD, 5 runs: 9,192 to 9,349 s each on 32 vCPUs (AMD EPYC, Intel Xeon).", "anneals by molecular dynamics, and relaxations with a learned potential, and not DFT, 3 runs (364 to 384 atoms): 620 to 744 s each on one shared H100.", "r²SCAN relaxation of a form of the boundary, in our DFT code, 19 runs (364 to 388 atoms): 17 to 31 s each on one H100.", "r²SCAN single points of the grains' perfect crystals, in our DFT code, 2 runs (4 atoms): 8 to 18 s each on one H100.", "r²SCAN single point of the bicrystal, in our DFT code, 2 runs (372 atoms): 142 to 171 s each on one H100.", "PBEsol relaxation of the bulk, in our DFT code (4 atoms): 9 s on 16 vCPUs (AMD EPYC 9755).", "PBEsol single point of the bicrystal, in our DFT code (372 atoms): 58 s on one H100.", "PBEsol single points of the grains' perfect crystals, in our DFT code (4 atoms): 17 s on one H100.", "RPBE relaxation of the bulk, in our DFT code (4 atoms): 12 s on 16 vCPUs (AMD EPYC 9755).", "RPBE single point of the bicrystal, in our DFT code (372 atoms): 57 s on one H100.", "RPBE single points of the grains' perfect crystals, in our DFT code (4 atoms): 16 s on one H100.", "r²SCAN transmission in our DFT code, 2 runs (564 atoms): 560 to 762 s each on one H100.", "PBEsol transmission in our DFT code (564 atoms): 554 s on one H100.", "LAK transmission in our DFT code (564 atoms): 1,025 s on one H100."]}